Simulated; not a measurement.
{"formula": "LaRu4P12", "space_group": "Im-3", "property": "phonon spectrum", "method": {"name": "harmonic phonons by finite displacements in r²SCAN", "program": "The DFT code for the forces and phonopy 4.13 for the interpolation, with our own scripts for the force constants and sums", "known_error": "In our tests on crystals that r²SCAN makes metals without moments, the entropy at 298 K was typically 2% from the measured one and at worst 13% too low (13 crystals), the highest optical frequency at Γ, without any longitudinal shift, typically 4% and at worst 14% (14), and the zone's boundary wasn't tested."}, "notes": ["The force constants are from frozen waves at 3 distinct wavevectors, on a superlattice that is at least 14 Å across.", "The electrons are smeared by 0.15 eV, which weakens any anomaly that comes from the Fermi surface.", "The sums over the modes are given whether or not the crystal survives to each temperature, and leave out anharmonicity, thermal expansion and the electrons' part.", "The k-points can move a metal's low modes far: in our tests a denser mesh raised one by half in one metal, and made a large imaginary one real in another.", "An instability that the Fermi surface causes between the calculated wavevectors could be missed, as could a weak one to a uniform strain.", "The Debye temperature is that of a Debye spectrum with the same mean frequency, and can lie far from the usual one, which rests on the sound waves.", "The dispersion's lines are in the reciprocal axes of the conventional cell, and run from Γ up to the wave that doubles the primitive cell. A point with * is interpolated, which is least sure for the lowest branches, and can make a real mode imaginary."], "values": {"has_imaginary_modes": false, "highest_frequency_cm-1": 469, "optical_frequencies_at_gamma_cm-1": [93, 93, 93, 170, 189, 189, 189, 207, 207, 213, 213, 213, 242, 242, 242, 252, 252, 252, 276, 276, 276, 304, 304, 304, 326, 326, 326, 345, 345, 345, 350, 354, 354, 364, 364, 364, 389, 389, 389, 407, 407, 407, 417, 417, 418, 418, 418, 430], "frequencies_at_zone_boundary_cm-1": {"N": [79, 86, 94, 122, 129, 139, 143, 172, 173, 181, 192, 194, 202, 207, 217, 236, 239, 244, 253, 255, 269, 274, 275, 278, 308, 310, 313, 331, 331, 332, 332, 344, 345, 349, 356, 366, 367, 367, 368, 373, 376, 379, 388, 405, 408, 409, 409, 420, 420, 425, 428], "H": [86, 86, 86, 139, 139, 139, 166, 166, 166, 204, 209, 209, 209, 222, 222, 222, 235, 235, 236, 236, 236, 287, 287, 287, 314, 314, 314, 329, 329, 329, 338, 338, 348, 348, 348, 359, 359, 359, 366, 374, 374, 375, 375, 375, 404, 404, 405, 411, 411, 411, 469]}, "dispersion_cm-1": {"(ζ, 0, 0)": {"ζ = 0": [0, 0, 0, 93, 93, 93, 170, 189, 189, 189, 207, 207, 213, 213, 213, 242, 242, 242, 252, 252, 252, 276, 276, 276, 305, 305, 305, 326, 326, 326, 345, 345, 345, 350, 354, 354, 364, 364, 364, 389, 389, 389, 407, 407, 407, 417, 417, 418, 418, 418, 430], "ζ = 1/2*": [76, 78, 92, 105, 107, 153, 154, 169, 177, 187, 187, 201, 202, 206, 217, 232, 237, 246, 253, 259, 266, 272, 279, 280, 307, 309, 313, 325, 332, 332, 335, 341, 343, 352, 353, 363, 364, 365, 370, 372, 377, 378, 390, 397, 407, 411, 411, 414, 417, 423, 443], "ζ = 1": [86, 86, 86, 139, 139, 139, 166, 166, 166, 204, 209, 209, 209, 222, 222, 222, 235, 235, 236, 236, 236, 287, 287, 287, 314, 314, 314, 329, 329, 329, 338, 338, 348, 348, 348, 359, 359, 359, 366, 374, 374, 375, 375, 375, 404, 404, 405, 411, 411, 411, 469]}, "(ζ, ζ, 0)": {"ζ = 0": [0, 0, 0, 93, 93, 93, 170, 189, 189, 189, 207, 207, 213, 213, 213, 242, 242, 242, 252, 252, 252, 276, 276, 276, 305, 305, 305, 326, 326, 326, 345, 345, 345, 350, 354, 354, 364, 364, 364, 389, 389, 389, 407, 407, 407, 417, 417, 418, 418, 418, 430], "ζ = 1/4*": [60, 62, 86, 96, 99, 119, 162, 178, 183, 184, 196, 197, 209, 210, 216, 237, 238, 244, 259, 262, 264, 269, 274, 275, 305, 308, 310, 325, 326, 330, 337, 343, 343, 356, 357, 360, 360, 366, 367, 379, 383, 384, 399, 411, 411, 412, 414, 414, 420, 421, 427], "ζ = 1/2": [79, 86, 94, 122, 129, 139, 143, 172, 173, 181, 192, 194, 202, 207, 217, 236, 239, 244, 253, 255, 269, 274, 275, 278, 308, 310, 313, 331, 331, 332, 332, 344, 345, 349, 356, 366, 367, 367, 368, 373, 376, 379, 388, 405, 408, 409, 409, 420, 420, 425, 428]}, "(ζ, ζ, ζ)": {"ζ = 0": [0, 0, 0, 93, 93, 93, 170, 189, 189, 189, 207, 207, 213, 213, 213, 242, 242, 242, 252, 252, 252, 276, 276, 276, 305, 305, 305, 326, 326, 326, 345, 345, 345, 350, 354, 354, 364, 364, 364, 389, 389, 389, 407, 407, 407, 417, 417, 418, 418, 418, 430], "ζ = 1/2*": [89, 89, 89, 142, 142, 152, 152, 152, 171, 171, 171, 185, 221, 221, 221, 227, 245, 245, 245, 262, 262, 275, 275, 275, 311, 311, 311, 331, 331, 331, 344, 344, 348, 348, 348, 364, 365, 365, 365, 382, 382, 392, 392, 392, 407, 407, 407, 411, 425, 425, 425], "ζ = 1": [86, 86, 86, 139, 139, 139, 166, 166, 166, 204, 209, 209, 209, 222, 222, 222, 235, 235, 236, 236, 236, 287, 287, 287, 314, 314, 314, 329, 329, 329, 338, 338, 348, 348, 348, 359, 359, 359, 366, 374, 374, 375, 375, 375, 404, 404, 405, 411, 411, 411, 469]}}, "density_of_states": {"bin_width_cm-1": 25, "percent_of_modes": [0, 0, 1, 6, 2, 3, 5, 6, 6, 7, 7, 4, 6, 13, 12, 7, 13, 2, 0]}, "mean_frequency_cm-1": 286, "mean_frequency_by_element_cm-1": {"La": 92, "Ru": 213, "P": 327}, "debye_temperature_of_the_mean_frequency_K": 549, "widest_gap_cm-1": 17, "branch_groups": [{"branches": 24, "range_cm-1": [0, 287], "kinetic_energy_percent": {"P": 45, "Ru": 43, "La": 12}}, {"branches": 3, "range_cm-1": [304, 314], "kinetic_energy_percent": {"P": 85, "Ru": 15}}, {"branches": 24, "range_cm-1": [325, 469], "kinetic_energy_percent": {"P": 95}}], "zero_point_energy_meV_per_atom": 53.2, "vibrational_free_energy_meV_per_atom": {"50 K": 53, "100 K": 52, "200 K": 43, "298 K": 25, "600 K": -68, "1000 K": -249}, "vibrational_entropy_J_per_K_mol_atoms": {"50 K": 0.9, "100 K": 4.3, "200 K": 13.3, "298 K": 21.1, "600 K": 37.0, "1000 K": 49.4}, "isochoric_heat_capacity_J_per_K_mol_atoms": {"50 K": 2.3, "100 K": 8.4, "200 K": 17.5, "298 K": 21.1, "600 K": 23.9, "1000 K": 24.6}, "isochoric_specific_heat_at_298_K_J_per_g_K": 0.391, "mean_on_site_force_constant_N_per_m": {"La": 79, "Ru": 299, "P": 206}, "rms_displacement_along_one_axis_at_298_K_Å": {"La": 0.084, "Ru": 0.05, "P": 0.061}, "rms_displacement_along_one_axis_at_0_K_Å": {"La": 0.037, "Ru": 0.03, "P": 0.043}}, "measured": ["Measured: Debye temperature 603 K (from the low-temperature heat capacity, on a polycrystal)."], "structure": {"cell": {"a": 8.085}, "sites": [["La", "2a", 0, 0, 0], ["Ru", "8c", 0.25, 0.25, 0.25], ["P", "24g", 0, 0.1439, 0.3583]], "relaxed_in": "r²SCAN", "starting_structure": "a calculated one from the Materials Project"}, "ground_state": {"method": "r²SCAN", "program": "dft", "energy_above_hull_meV_per_atom": 0, "magnetic_order": "none"}, "notes_on_the_results": {"notes": ["The zone's boundary is listed only where a wave doubles the cell. The softest mode there has 92% of its kinetic energy on La, and moves the atoms mostly across the wavevector. La moves furthest."]}, "run_times": {"this_property": ["r²SCAN single point (17 atoms, 432 k-points): 24 s on 4 vCPUs (AMD EPYC).", "r²SCAN single point, 24 runs: from 38 s (17 atoms, 432 k-points) to 98 s (34 atoms, 6×6×6 k-mesh) on 16 vCPUs (AMD EPYC), summing to 31 min.", "phonopy, phonon spectrum and thermal properties from given force constants (17 atoms): 1 s on 4 vCPUs (Intel Xeon).", "phonopy, phonon density of states from given force constants (17 atoms): 1 s on 4 vCPUs (Intel Xeon).", "phonopy, phonon dispersion from given force constants (17 atoms): 1 s on 4 vCPUs (Intel Xeon).", "Together these used 8.2 vCPU-hours."]}}